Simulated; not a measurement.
{"formula": "La5AgS8", "space_group": "I-4", "property": "Seebeck coefficient against doping and temperature", "of": {"carriers": "holes"}, "method": {"name": "Boltzmann equation at a constant relaxation time, on HSE06's bands with spin–orbit coupling, as our own script fitted them to its levels and r²SCAN's", "program": "The DFT code and BoltzTraP2 26.3.1", "known_error": "In our only tests with gaps over 1 eV in r²SCAN, on three oxides and TiCoSb, whose gaps reach 2.2 eV, it fell short of all 14 measured coefficients, typically by a third."}, "notes": ["BoltzTraP2 interpolated the bands from 120 k-points that symmetry leaves distinct, and misses further points near the edges by about 2 meV.", "Each mass is that of one parabolic band with as many holes and the same conductivity or Seebeck coefficient.", "While one sign of carrier conducts, the coefficient depends on how the relaxation time changes with energy, and not on its length. The second set of values has scattering in proportion to the density of states, which in doped crystals missed measurements by more, nearly always falling short, and sometimes had the wrong sign.", "The highest power factor is sought among the dopings of 10¹⁷ to 10²¹ per cm³ that give the coefficient the carriers' own sign, and leave the Fermi level within 0.5 eV of the gap.", "Doping only moves the Fermi level in the static crystal's bands, which is crude at 10²¹ per cm³. Phonon drag and polarons are left out, and whether the crystal can be so doped or so heated isn't calculated.", "The remaining notes are on the crystal's structure and ground state.", "r²SCAN puts Cu's and Ag's filled d levels too high, so such a compound's gap is typically 0.6 to 1.1 eV too narrow, and can close."], "caution": "Some of these results are doubtful; see the notes after them.", "structure": {"cell": {"a": 8.705, "c": 8.793}, "sites": [["Ag", "2a", 0, 0, 0], ["La", "2c", 0, 0.5, 0.25], ["La", "8g", 0.1331, 0.2508, 0.6322], ["S", "8g", 0.0677, 0.319, 0.9534], ["S", "8g", 0.0773, 0.1829, 0.3165]], "relaxed_in": "r²SCAN", "starting_structure": "a calculated one from the Materials Project"}, "values": {"net_doping_per_cm3": [1e+18, 1e+19, 1e+20, 1e+21], "seebeck_coefficient_microvolt_per_K": {"300 K": [618, 419, 224, 54], "600 K": [680, 482, 284, 90], "900 K": [710, 512, 313, 114]}, "seebeck_coefficient_with_scattering_by_density_of_states_microvolt_per_K": {"300 K": [586, 389, 200, 40], "600 K": [657, 459, 262, 66], "900 K": [687, 488, 290, 87]}, "seebeck_coefficient_by_axis_microvolt_per_K": {"a": {"300 K": [619, 421, 225, 54], "600 K": [681, 483, 284, 89], "900 K": [710, 512, 313, 112]}, "c": {"300 K": [552, 354, 155, 2], "600 K": [622, 424, 228, 105], "900 K": [742, 546, 357, 259]}}, "conductivity_over_relaxation_time_1e18_per_ohm_m_s": {"300 K": [0.022, 0.22, 2.2, 19], "600 K": [0.02, 0.2, 1.9, 17], "900 K": [0.017, 0.17, 1.6, 14]}, "conductivity_over_relaxation_time_by_axis_1e18_per_ohm_m_s": {"a": {"300 K": [0.033, 0.33, 3.2, 28], "600 K": [0.029, 0.29, 2.9, 25], "900 K": [0.025, 0.25, 2.4, 20]}, "c": {"300 K": [0.0012, 0.012, 0.1, 0.26], "600 K": [0.00062, 0.0062, 0.056, 0.27], "900 K": [0.00047, 0.0047, 0.045, 0.37]}}, "fermi_level_below_the_valence_band_top_eV": {"300 K": [-0.13, -0.07, 0.0, 0.13], "600 K": [-0.3, -0.18, -0.06, 0.12], "900 K": [-0.5, -0.32, -0.13, 0.09]}, "conductivity_mass_in_electron_masses": {"300 K": [1.3, 1.3, 1.3, 1.5], "600 K": [1.4, 1.4, 1.4, 1.7], "900 K": [1.7, 1.7, 1.7, 2.1]}, "seebeck_mass_in_electron_masses": {"300 K": [2.6, 2.6, 2.5, 1.8], "600 K": [2.1, 2.1, 2.1, 1.6], "900 K": [1.8, 1.8, 1.8, 1.4]}, "highest_power_factor_over_relaxation_time_1e10_W_per_m_K2_s": {"300 K": 12, "600 K": 21, "900 K": 23}, "doping_at_that_power_factor_per_cm3": {"300 K": 2e+20, "600 K": 3e+20, "900 K": 4e+20}, "seebeck_coefficient_at_that_power_factor_microvolt_per_K": {"300 K": 165, "600 K": 179, "900 K": 190}, "gap_of_these_bands_eV": 2.43}, "ground_state": {"method": "r²SCAN", "program": "dft", "energy_above_hull_meV_per_atom": 28, "magnetic_order": "none"}, "notes_on_the_results": {"notes": ["The bands are r²SCAN's, corrected by a fit to HSE06's own levels at 35 k-points. Near the edges the fit misses a point that is left out of it by about 4 meV, on average.", "The bands have a gap of 2.43 eV, against a gap of 1.86 eV in r²SCAN with spin–orbit coupling. HSE06 places f bands only roughly, so these results would be unreliable if the narrow f bands of La lay near a band edge, which this calculation doesn't tell.", "Within 0.3 eV of their top, the valence bands have maxima at the zone-boundary point k = (0.5, 0.5, 0) (2 valleys). Here k is in the reciprocal axes of the conventional cell. Valleys with a barrier of under 15 meV between them count as one.", "The values without an axis are for grains of all orientations side by side. It can conduct under 5% as well along c as it does at best, so the coefficient there is of little use."]}, "run_times": {"this_property": ["r²SCAN+SOC single point with band energies, 6 runs (14 atoms, 3×3×3 k-mesh): from 14 s (bands at 5 k-points) to 79 s (bands at 57 k-points) on 16 vCPUs, summing to 3.6 min.", "Gaussian-process model of a hybrid's correction to the bands, 3 runs: 1 to 2 s each on 4 vCPUs (AMD EPYC), summing to 4 s.", "HSE06+SOC single point with band energies, 2 runs (14 atoms, 16 k-points, light settings): 3.3 min (bands at 12 k-points) and 4.4 min (bands at 18 k-points) on 16 vCPUs (AMD EPYC).", "BoltzTraP2, band interpolation and Boltzmann transport (14 atoms, 26 bands, 120 irreducible k-points): 7 s on 4 vCPUs (AMD EPYC).", "BoltzTraP2, band interpolation and search for valleys (14 atoms, 26 bands, 120 irreducible k-points): 2 s on 4 vCPUs (AMD EPYC).", "Together these used 3.0 vCPU-hours."]}}